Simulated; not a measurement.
{"formula": "Rb3Ag2HP4O14", "space_group": "P-1", "property": "relaxed structure and formation energy", "method": {"name": "r²SCAN", "program": "dft", "known_error": "On oxides and halides in our tests, it missed measured formation enthalpies by 0.07 eV per atom and volumes by 1% on average. Its competing phases and elements may have used any of our builds. Put on one zero, their energies agreed within 0.13 meV per atom in nine of ten, but about one magnetic run in fifty ended in another state."}, "notes": ["A learned potential took the relaxation's first steps, and DFT finished it. No distortion of lower symmetry was looked for, except any that an order of spins or orbitals brings, so the crystal may be unstable against one.", "The hull is built from a list of measured and predicted phases of these elements, in the same method. Most of those were relaxed by a learned potential and then loosely by DFT, which in a few left the potential's cell as it was.", "In our tests the cohesive energies of 22 transition metals missed by 0.4 eV per atom on average, and a compound carries its elements' errors in proportion.", "A label such as Rb1 counts that element's sites, in the structure's order.", "The formation energy is relative to bcc Rb, fcc Ag, H₂ molecules, black P (measured enthalpies usually start from red P or else from white P, which lies higher) and O₂ molecules.", "Our list of phases has no other structure of this formula, so none was compared.", "Its gap is called direct or indirect in the zone of the magnetic cell, which is twice as large as the crystal's primitive cell and folds its bands.", "r²SCAN can choose the wrong magnetic order, or give one to a crystal that really has none."], "caution": "Some of these results are doubtful; see the notes after them.", "structure": {"cell": {"a": 5.581, "b": 5.837, "c": 13.092, "alpha": 90.86, "beta": 100.39, "gamma": 117.05}, "sites": [["Rb", "1a", 0, 0, 0], ["Rb", "2i", 0.2071, 0.8572, 0.5674], ["Ag", "2i", 0.0113, 0.7352, 0.2742], ["H", "1e", 0.5, 0.5, 0], ["P", "2i", 0.4122, 0.4633, 0.3419], ["P", "2i", 0.437, 0.6882, 0.1474], ["O", "2i", 0.2538, 0.1383, 0.817], ["O", "2i", 0.2724, 0.3863, 0.6215], ["O", "2i", 0.2794, 0.6236, 0.3765], ["O", "2i", 0.2753, 0.8297, 0.1656], ["O", "2i", 0.2912, 0.1928, 0.3715], ["O", "2i", 0.3506, 0.4424, 0.2144], ["O", "2i", 0.3557, 0.5699, 0.0338]], "relaxed_in": "r²SCAN", "before_relaxation": {"source": "a calculated one from the Open Quantum Materials Database", "space_group": "P-1", "cell": {"a": 5.524, "b": 5.717, "c": 12.864, "alpha": 90.33, "beta": 100.83, "gamma": 117.48}, "sites": [["Rb", "1a", 0, 0, 0], ["Rb", "2i", 0.2052, 0.8532, 0.5687], ["Ag", "2i", 0.0106, 0.7406, 0.2716], ["H", "1e", 0.5, 0.5, 0], ["P", "2i", 0.4145, 0.4683, 0.3431], ["P", "2i", 0.4394, 0.7037, 0.1438], ["O", "2i", 0.2454, 0.1132, 0.8197], ["O", "2i", 0.264, 0.3747, 0.6185], ["O", "2i", 0.283, 0.6329, 0.3795], ["O", "2i", 0.2837, 0.8553, 0.1633], ["O", "2i", 0.2911, 0.1902, 0.3737], ["O", "2i", 0.35, 0.4486, 0.2122], ["O", "2i", 0.3539, 0.5815, 0.0275]]}}, "values": {"formation_energy_eV_per_atom": -1.989, "energy_above_hull_meV_per_atom": 2, "cohesive_energy_eV_per_atom": 4.64, "band_gap_eV": 0.96, "gap_is_direct": true, "least_direct_gap_eV": 0.96, "density_g_per_cm3": 3.67, "volume_Å3_per_atom": 15.47, "magnetic_order": "antiferromagnetic", "kind_of_order_is_decided_in_this_method": true, "net_moment_μB_per_formula_unit": 0.0, "dimensions_of_bonding": 3, "is_polar": false, "nearest_neighbours_Å": {"H–O": 1.2, "P–O": 1.5, "Ag–O": 2.13, "Rb–O": 2.88}, "neighbours": {"Rb1": "10 O (6 at 2.88 to 2.97 and 4 at 3.40 to 3.44 Å) [2 more O at 3.83 Å]", "Rb2": "10 O at 2.92 to 3.55 Å [1 more O at 3.91 Å]", "Ag": "5 O (2 at 2.13, 2 at 2.16 and 1 at 2.57 Å) [AgO₅ square pyramid]", "H": "2 O at 1.20 Å (180° apart)", "P1 and P2": "4 O at 1.50 to 1.63 Å", "O1": "1 P at 1.53 Å, 1 Ag at 2.13 Å (P–O–Ag 123°) and 2 Rb at 2.94 and 3.55 Å", "O2 and O3": "1 P at 1.54 Å, 1 Ag at 2.16 Å (P–O–Ag 124 to 125°) and 3 Rb at 3.00 to 3.10 Å", "O4": "1 P at 1.52 Å, 1 Ag at 2.13 Å (P–O–Ag 124°) and 1 Rb at 2.88 Å", "O5": "1 P at 1.50 Å, 1 Ag at 2.57 Å (P–O–Ag 136°) and 3 Rb (2 at 2.92 and 1 at 3.22 Å)", "O6": "2 P at 1.62 and 1.63 Å (125° apart) and 1 Rb at 3.40 Å", "O7": "1 H at 1.20 Å, 1 P at 1.53 Å and 2 Rb at 2.97 and 3.44 Å"}, "shortest_distances_of_other_pairs_Å": {"Rb–P": 3.49, "Rb–Rb": 3.66, "Rb–Ag": 3.76}, "lowest_mixture_of_other_formulas": [{"formula": "RbPO3", "space_group": "P2_1/c", "share_of_atoms": 0.521, "formation_energy_eV_per_atom": -2.446, "structure_is_from": "the Materials Project"}, {"formula": "Ag2PO4", "space_group": "Fddd", "share_of_atoms": 0.292, "formation_energy_eV_per_atom": -1.335, "structure_is_by_analogy": true}, {"formula": "RbH2PO4", "space_group": "Fdd2", "share_of_atoms": 0.167, "formation_energy_eV_per_atom": -1.96, "structure_is_from": "the Materials Project"}, {"formula": "O2", "space_group": "C2/m", "share_of_atoms": 0.021, "formation_energy_eV_per_atom": -0.028, "structure_is_from": "the Materials Project"}], "energy_above_that_mixture_meV_per_atom": 2}, "notes_on_the_results": {"notes": ["Through its 5 O, Ag shares corners with 5 P. Through its 4 O, P1 shares corners with 3 Ag and 1 P (P–O–P 125°). Through its 4 O, P2 shares corners with 2 Ag and 1 P (P–O–P 125°). That count leaves out Rb.", "Without a U, the gap in r²SCAN of a compound with moments on an open d shell can be several times too narrow."]}, "run_times": {"relaxation_and_ground_state": ["The learned potential PET-MAD, first guess at the structure, which DFT may not use (24 atoms): 22 s on 4 vCPUs (AMD EPYC).", "r²SCAN single point, 27 runs: from 7 s (24 atoms, 40 k-points, light settings) to 99 s (48 atoms, 64 k-points, spin-polarised) on 16 vCPUs (Intel Xeon), summing to 10 min.", "r²SCAN relaxation, 2 runs (spin-polarised, 8 steps): 42 s (24 atoms, 60 k-points) and 61 s (48 atoms, 30 k-points) on 16 vCPUs (Intel Xeon).", "r²SCAN single point with band energies, 3 runs (48 atoms, 64 k-points, spin-polarised): from 3.0 min (bands at 45 k-points) to 4.1 min (bands at 107 k-points) on 16 vCPUs (Intel Xeon), summing to 10 min.", "Together these used 5.9 vCPU-hours."]}}